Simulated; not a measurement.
{"formula": "NaTlUBr6", "space_group": "P-31c", "property": "orbital make-up of the electronic states", "method": {"name": "r²SCAN+U (U = 1 eV on uranium), with Löwdin's projections of the states", "program": "dft", "known_error": "We haven't tested it with a U on an f shell, and without a U another choice of orbitals often changes a share by 10 to 60% of itself, and typically moves a centre by 0.1 eV, or by 0.3 for an early metal's d and 0.7 for a metal's p."}, "notes": ["The DFT code projects the states on free atoms' orbitals, made orthogonal by Löwdin's method, and our own script averages over energy, so counts and shares are approximate.", "A shell's centre is the mean energy of the middle 80% of its filled states, over all its element's atoms, and its marks are the means around their 10% and 90% points. Its count includes its share of the bonds, so a formally empty shell has one too.", "Energies are from the valence-band top, and states are counted down to −12 eV, or −17 for Tl 6s, Tl 6p, U 6d and Br 4p. A shell may have gaps between its marks, so its centre is a mean and needn't be a level. Weight in a distant band can pull a mark far out, and the centre too.", "The U lowers the filled states of the shell that it acts on and raises the empty ones, so these figures depend on its size.", "In reality the 5f states of U are much changed by spin–orbit coupling and by correlation, which are left out, so their figures are only a rough guide.", "The shares of the highest filled and the lowest empty state are means over any states that are degenerate with them. Those within 0.3 eV can differ, since a flatter band nearby can outweigh that state.", "The rest of the states lies in shells that aren't named, such as most elements' outer s, or in no orbital, as between the atoms. Most metals' empty p shells aren't projected on, so their neighbours' counts and shares take in part of that weight.", "The d shell of U is wide enough to take in part of the neighbours' states, so its weight in the filled states can be too high.", "These states are calculated without spin–orbit coupling, which would split Br 4p and Tl 6p.", "The remaining notes are on the crystal's structure and ground state.", "The ground state's moments on uranium are the spins alone, without the orbital moments that spin–orbit coupling brings. The real moments on uranium, and their order, may be quite different, or they may vanish.", "In our tests on UO₂, CeO₂ and CeF₃, the gap in r²SCAN+U was about 1 to 3 eV too narrow (against the measured gaps in Chen and Kaltsoyannis, J. Phys. Chem. C 126, 11426, 2022; Lukens et al., Chemical Science, 2023; and Itoh et al., Journal of Luminescence, 2009).", "With spin–orbit coupling a gap in r²SCAN+U is usually too narrow, so it needn't be nearer the real one than the gap without.", "r²SCAN+U can choose the wrong magnetic order, or give one to a crystal that really has none."], "caution": "The crystal's structure or ground state is in some doubt; see the notes after the results.", "values": {"filled_shells": {"Tl 6s": {"electrons_per_atom": 2.0, "centre_eV": -3.68, "lower_mark_eV": -4.6, "upper_mark_eV": -0.8}, "Tl 6p": {"electrons_per_atom": 0.7, "centre_eV": null, "lower_mark_eV": null, "upper_mark_eV": -1.5}, "U 6d": {"electrons_per_atom": 2.2, "centre_eV": null, "lower_mark_eV": null, "upper_mark_eV": -1.9}, "U 5f": {"electrons_per_atom": 2.8, "centre_eV": -0.83, "lower_mark_eV": -1.9, "upper_mark_eV": -0.2}, "Br 4p": {"electrons_per_atom": 5.3, "centre_eV": -1.91, "lower_mark_eV": -3.0, "upper_mark_eV": -1.1}}, "shares_within_0.3_eV_of_the_valence_band_top_percent": {"U 5f": 72, "Br 4p": 25, "Tl 6s": 2, "Tl 6p": 1, "the rest": 1}, "shares_within_0.3_eV_of_the_conduction_band_bottom_percent": {"U 5f": 85, "Br 4p": 13, "Tl 6p": 1, "the rest": 1}, "shares_of_the_highest_filled_state_percent": {"Br 4p": 45, "U 5f": 41, "Tl 6s": 13, "the rest": 1}, "shares_of_the_lowest_empty_state_percent": {"U 5f": 87, "Br 4p": 10, "Tl 6p": 1, "the rest": 2}, "other_spins_edge_below_the_valence_band_top_eV": 0.37, "other_spins_edge_above_the_conduction_band_bottom_eV": 1.01, "top_and_bottom_have_opposite_spins": false}, "structure": {"cell": {"a": 7.456, "c": 14.088}, "sites": [["Na", "2c", "1/3", "2/3", 0.25], ["Tl", "2b", 0, 0, 0], ["U", "2d", "2/3", "1/3", 0.25], ["Br", "12i", 0.0175, 0.3748, 0.634]], "relaxed_in": "r²SCAN+U (U = 1 eV on uranium)", "starting_structure": "a calculated one from the Alexandria database"}, "ground_state": {"method": "r²SCAN+U", "program": "dft", "energy_above_hull_meV_per_atom": 13, "magnetic_order": "ferromagnetic", "kind_of_order_is_decided_in_this_method": false}, "notes_on_the_results": {"notes": ["Part of Tl 6p lies far down, among the s bands, which pull its lower mark down to −14.0 eV, and can pull its centre too, which comes out at −4.28 eV, so neither is given as a value.", "Part of U 6d lies far down, among the s bands, which pull its lower mark down to −14.2 eV, and can pull its centre too, which comes out at −4.15 eV, so neither is given as a value.", "The remaining notes are on the crystal's structure and ground state.", "The magnetic order is undecided, since the lowest states are too close to rank with confidence. The spins lie 7.5 Å or more apart and hardly couple, so they would be paramagnetic at all but the lowest temperatures.", "The gap depends on the order: in r²SCAN+U and on the same k-points, another state, with opposed spins and no net moment, has a gap that is 0.09 eV wider.", "The electrons with a U may settle in several states, and this is the lowest that a search found in this cell."]}, "run_times": {"this_property": ["r²SCAN+U single point with density of states (18 atoms, 48 k-points, 324-point k-mesh for the density of states, spin-polarised): 1.7 min on 16 vCPUs (Intel Xeon)."]}}